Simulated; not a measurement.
{"formula": "C10H10Li2O8S2", "space_group": "P2_1/c", "property": "electric field gradients and quadrupole couplings", "method": {"name": "r²SCAN+rVV10", "program": "dft", "known_error": "In our tests on 74 crystals, 83 quadrupole couplings of various elements lay typically 10% from the measured ones, and within 25% four times in five, though small ones can be far off."}, "notes": ["The gradients are for atoms at rest. Vzz is the tensor's principal value of largest size. A coupling is the size of eQVzz/h, for the isotope's tabulated quadrupole moment Q (Stone, IAEA, INDC(NDS)-0833, 2021). A site's number counts its element's sites in the structure's order.", "Our tests had no ²H. Where water or a CH₃, NH₃ or NH₄ group turns, a measured coupling is an average, and can be far smaller.", "The remaining notes are on the crystal's structure and ground state.", "The gap in r²SCAN+rVV10 is typically 20 to 30% too narrow, by our tests."], "caution": "Some of these results are doubtful; see the notes after them.", "values": {"sites": {"Li": {"Vzz_1e21_V_per_m2": -0.088, "asymmetry": 0.14, "Vzz_axis": "at 15° to its shortest bond (to O)", "isotope": "7Li", "quadrupole_coupling_size_MHz": 0.085, "highest_NQR_line_MHz": 0.043}, "H1": {"Vzz_1e21_V_per_m2": 3.81, "asymmetry": 0.12, "isotope": "2H", "quadrupole_coupling_size_MHz": 0.263, "highest_NQR_line_MHz": 0.205}, "H2": {"Vzz_1e21_V_per_m2": 3.73, "asymmetry": 0.14, "isotope": "2H", "quadrupole_coupling_size_MHz": 0.258, "highest_NQR_line_MHz": 0.202}, "H3": {"Vzz_1e21_V_per_m2": 2.81, "asymmetry": 0.06, "isotope": "2H", "quadrupole_coupling_size_MHz": 0.194, "highest_NQR_line_MHz": 0.148}, "H4": {"Vzz_1e21_V_per_m2": 2.85, "asymmetry": 0.08, "isotope": "2H", "quadrupole_coupling_size_MHz": 0.197, "highest_NQR_line_MHz": 0.152}, "H5": {"Vzz_1e21_V_per_m2": 2.87, "asymmetry": 0.06, "isotope": "2H", "quadrupole_coupling_size_MHz": 0.198, "highest_NQR_line_MHz": 0.151}, "C1": {"Vzz_1e21_V_per_m2": -2.09, "asymmetry": 0.03}, "C2": {"Vzz_1e21_V_per_m2": 3.56, "asymmetry": 0.21}, "C3": {"Vzz_1e21_V_per_m2": 3.28, "asymmetry": 0.31}, "C4": {"Vzz_1e21_V_per_m2": 2.4, "asymmetry": 0.34}, "C5": {"Vzz_1e21_V_per_m2": 3.13, "asymmetry": 0.17}, "O1": {"Vzz_1e21_V_per_m2": 12.5, "asymmetry": 0.15, "isotope": "17O", "quadrupole_coupling_size_MHz": 7.75, "highest_NQR_line_MHz": 2.32}, "O2": {"Vzz_1e21_V_per_m2": -14.2, "asymmetry": 0.8, "isotope": "17O", "quadrupole_coupling_size_MHz": 8.78, "highest_NQR_line_MHz": 2.4}, "O3": {"Vzz_1e21_V_per_m2": 12.7, "asymmetry": 0.07, "isotope": "17O", "quadrupole_coupling_size_MHz": 7.85, "highest_NQR_line_MHz": 2.35}, "O4": {"Vzz_1e21_V_per_m2": 12.4, "asymmetry": 0.08, "isotope": "17O", "quadrupole_coupling_size_MHz": 7.69, "highest_NQR_line_MHz": 2.3}, "S": {"Vzz_1e21_V_per_m2": -2.09, "asymmetry": 0.49, "isotope": "33S", "quadrupole_coupling_size_MHz": 3.5, "highest_NQR_line_MHz": 1.82}}}, "structure": {"cell": {"a": 10.733, "b": 7.766, "c": 7.928, "beta": 102.41}, "sites": [["Li", "4e", 0.0882, 0.1491, 0.2518], ["H", "4e", 0.1174, 0.6072, 0.9415], ["H", "4e", 0.1331, 0.046, 0.5718], ["H", "4e", 0.2781, 0.6681, 0.8163], ["H", "4e", 0.3204, 0.2477, 0.0391], ["H", "4e", 0.4992, 0.5667, 0.8413], ["C", "4e", 0.3343, 0.5852, 0.4265], ["C", "4e", 0.3566, 0.7471, 0.3697], ["C", "4e", 0.4162, 0.1993, 0.0498], ["C", "4e", 0.436, 0.0301, 0.9945], ["C", "4e", 0.4825, 0.6959, 0.883], ["O", "4e", 0.0947, 0.6717, 0.3523], ["O", "4e", 0.1347, 0.0155, 0.4534], ["O", "4e", 0.148, 0.1206, 0.7907], ["O", "4e", 0.1653, 0.031, 0.0886], ["S", "4e", 0.1742, 0.5218, 0.4156]], "relaxed_in": "r²SCAN+rVV10", "starting_structure": "a measured one from the Crystallography Open Database"}, "ground_state": {"method": "r²SCAN+rVV10", "program": "dft", "energy_above_hull_meV_per_atom": 151, "magnetic_order": "none"}, "notes_on_the_results": {"notes": ["Among the atoms of Li, Vzz lies along 2 different directions.", "Where the asymmetry is near 1, Vzz's sign and axis say little."]}, "run_times": {"this_property": ["r²SCAN+rVV10 single point with electric field gradients (64 atoms, 60 k-points): 28 s on 16 vCPUs (AMD EPYC)."]}}